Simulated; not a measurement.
{"formula": "LiCa2InGe2", "space_group": "Pnma", "property": "surface energy and band edges", "of": {"face": "(1 0 0)", "termination": "LiCa, with CaIn at 1.06 Å beneath it as cut"}, "method": {"name": "r²SCAN on a slab, with HSE06 for the band edges that are marked so", "program": "dft", "known_error": "In our tests on ten faces, ionisation energies were on average 0.4 eV off in HSE06 and 0.8 in r²SCAN, and up to 1.1 and 1.7 too low (MgO), and seven faces' affinities 0.3 and 0.4 eV off on average, and up to 0.9 and 1.2; the surface energy is untested."}, "notes": ["The band edges given are the crystal's own.", "The surface stress is rough: in our test on one face of a metal, it went from 0.8 to 1.9 N/m with the mesh and the thickness.", "The cut parts a slightly buckled plane of atoms, and a face that ends in the whole plane can have very different values.", "The slab is bare and stoichiometric. A learned potential (PET-OMat) chose its cut and starting positions, from which r²SCAN relaxed it, with its middle held. A reconstruction may have been missed."], "caution": "Some of these results are doubtful; see the notes after them.", "values": {"surface_energy_J_per_m2": 0.87, "ionisation_energy_eV": 2.19, "electron_affinity_eV": 1.99, "ionisation_energy_hse06_eV": 2.23, "electron_affinity_hse06_eV": 1.92, "work_function_eV": 2.37, "gap_at_face_eV": 0.0, "tensile_surface_stress_averaged_over_directions_N_per_m": 0.7, "outer_atoms_move_out_from_slab_middle_A": {"Li": -0.17, "Ca": -0.13}}, "structure": {"cell": {"a": 7.234, "b": 4.423, "c": 16.834}, "sites": [["Li", "4c", 0.0132, 0.25, 0.0671], ["Ca", "4c", 0.0094, 0.25, 0.7797], ["Ca", "4c", 0.1571, 0.25, 0.5625], ["In", "4c", 0.1587, 0.25, 0.3464], ["Ge", "4c", 0.2289, 0.25, 0.9363], ["Ge", "4c", 0.2765, 0.25, 0.1861]], "relaxed_in": "r²SCAN", "starting_structure": "a measured one from the Crystallography Open Database", "slab": {"atoms": 72, "thickness_A": 21.7, "surface_cell": {"a": 4.42, "b": 16.83, "gamma": 90.0}}}, "ground_state": {"method": "r²SCAN", "program": "dft", "energy_above_hull_meV_per_atom": 0, "magnetic_order": "none"}, "notes_on_the_results": {"notes": ["The face has states of its own at the Fermi level. Moments or a larger reconstruction could open a gap and lower the energy.", "In the slab's middle the Fermi level lies 0.2 eV under the crystal's gap. In a thick crystal, charge would pass between the face and the inside and bend the bands, so the ionisation energy and the affinity may be too low by about as much.", "HSE06 was run on a mesh that is coarse for a slab with no gap, so its band edges are less sure.", "The cut breaks 8.1 Ca–Ge (3.08 to 3.10 Å), 5.4 Li–Ge (2.82 Å) and 2.7 In–Ge (2.82 Å) bonds per nm², besides 10.7 Ca–In (3.30 to 3.53 Å), 8.1 Ca–Ca (3.68 to 3.81 Å), 8.1 Li–Ca (3.38 to 3.40 Å), 2.7 Li–In (2.95 Å) and 2.7 Li–Li (3.17 Å) contacts, for the two new faces together.", "Another cut of this face gives 0.92 J/m².", "The remaining notes are on the crystal's structure and ground state.", "In r²SCAN, a gap as narrow as this crystal's is often half the real one, or less."]}, "run_times": {"this_property": ["The learned potential PET-OMat, first guess at the structure, which DFT may not use (24 atoms): 7 s on 4 vCPUs (Intel Xeon).", "The learned potential PET-OMat, screening and relaxations of candidate slabs, 3 runs (at most 128 atoms): from 61 s (1 face) to 6.5 min (15 faces) on 16 vCPUs, summing to 9.1 min.", "r²SCAN relaxation in a fixed cell, 15 runs (cell with vacuum): from 16 s (24 atoms, 45 k-points, 2 steps) to 2.8 min (72 atoms, 27 k-points, 4 steps) on 16 vCPUs, summing to 16 min.", "r²SCAN single point, 17 runs: from 17 s (48 atoms, 10 k-points, cell with vacuum) to 2.1 min (72 atoms, 52 k-points, cell with vacuum) on 16 vCPUs, summing to 17 min.", "r²SCAN single point (24 atoms, 15 k-points, cell with vacuum): 14 s on 4 vCPUs (AMD EPYC).", "r²SCAN single point with band energies (48 atoms, 104 k-points, bands at 26 k-points, cell with vacuum): 93 s on 16 vCPUs (AMD EPYC).", "r²SCAN single point with band energies, 2 runs (24 atoms, bands at 1 k-point): 18 s (30 k-points) and 29 s (32 k-points) on 4 vCPUs.", "HSE06 single point with band energies (24 atoms, 30 k-points, bands at 3 k-points): 72 s on 32 vCPUs (Intel Xeon).", "HSE06 single point with band energies, 2 runs (24 atoms, 30 k-points, bands at 4 k-points): 51 to 57 s each on 32 vCPUs (AMD EPYC).", "HSE06 single point, 5 runs (cell with vacuum): from 44 s (24 atoms, 15 k-points) to 6.3 min (48 atoms, 10 k-points) on 16 vCPUs, summing to 18 min.", "Together these used 18 vCPU-hours.", "These runs were for 5 cuts of its faces together."]}}